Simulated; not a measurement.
{"formula": "C12H8N4S4Zn", "space_group": "C2/c", "property": "Bader charges", "method": {"name": "r²SCAN+rVV10, with Bader's analysis of the density", "program": "our DFT code", "known_error": "In our tests on over 100 crystals, our DFT code's and VASP's mean charges of an element differed by 0.01 e in the median, and by about 0.3 e at most, in perchlorates, where our DFT code's match a calculation with all the electrons."}, "notes": ["Sites are numbered by element in the order of the structure's list, and are given only where an element's atoms differ by 0.05 e or more.", "A Bader charge is not an oxidation state: in a salt it's usually smaller, and in an alloy it also counts how the atoms share the space.", "Our own script averages the atoms' charges, and gives any maximum of the density on a bond between two like atoms of a non-metal or metalloid to those atoms.", "The remaining notes are on the crystal's structure and ground state.", "The gap in r²SCAN+rVV10 is typically 20 to 30% too narrow, by our tests."], "structure": {"cell": {"a": 15.561, "b": 9.436, "c": 10.971, "beta": 101.77}, "sites": [["Zn", "4e", 0, 0.049, 0.25], ["C", "8f", 0.0349, 0.2836, 0.9348], ["C", "8f", 0.0406, 0.3653, 0.5984], ["C", "8f", 0.0404, 0.1886, 0.0316], ["C", "8f", 0.0969, 0.2504, 0.4371], ["C", "8f", 0.1082, 0.3479, 0.5329], ["C", "8f", 0.1716, 0.1146, 0.7711], ["N", "8f", 0.0236, 0.172, 0.4042], ["N", "8f", 0.1077, 0.0447, 0.7426], ["H", "8f", 0.0895, 0.2942, 0.8882], ["H", "8f", 0.0981, 0.1226, 0.0603], ["H", "8f", 0.1473, 0.2348, 0.3829], ["H", "8f", 0.1681, 0.4096, 0.5558], ["S", "8f", 0.0572, 0.4925, 0.7186], ["S", "8f", 0.2431, 0.2873, 0.1901]], "relaxed_in": "r²SCAN+rVV10", "starting_structure": "a measured one from the Crystallography Open Database"}, "values": {"mean_charges_e": {"Zn": 1.3, "C": 0.23, "N": -1.43, "H": 0.11, "S": 0.19}, "charges_of_unlike_sites_e": {"C1": 0.02, "C2": -0.19, "C3": 0.53, "C4": 0.52, "C5": 0.01, "C6": 0.5, "N1": -1.37, "N2": -1.49, "S1": 0.13, "S2": 0.25}, "mean_basin_volumes_Å3": {"Zn": 11.3, "C": 10.4, "N": 16.8, "H": 6.3, "S": 29.0}}, "ground_state": {"method": "r²SCAN+rVV10", "program": "our DFT code", "energy_above_hull_meV_per_atom": 239, "magnetic_order": "none"}, "notes_on_the_results": {"notes": ["The basins leave out 6% of the cell, where the density is under 0.001 electrons per bohr³.", "The remaining notes are on the crystal's structure and ground state.", "Its volume ends 7% smaller than in the measured structure from which it began. The calculation leaves out thermal and zero-point expansion."]}, "run_times": {"this_property": ["Our DFT code, r²SCAN+rVV10 single point with Bader charges (58 atoms, 48 k-points): 43 s on 16 vCPUs (AMD EPYC)."]}}